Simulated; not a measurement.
{"series": "Ti on Ga's site in different crystals, at a charge of +1, as a scatterer of heat", "what_changes": "the host, in order of its own conductivity", "about": "These values are gathered from the members' own records, and the series may have further members that aren't given here. A pair of members is compared in the methods that have both. The methods disagree on it if two put it in opposite orders, each by more than any stated margin, and it's otherwise too close to tell if one is within that margin. Signs are counted likewise. A percentage is null where the mean size is within the margin. Agreement between methods doesn't show that they're right.", "quantities": [{"quantity": "the thermal resistivity that 1e20 defects per cm³ add at 300 K, in m K/kW", "methods_and_checks": ["Each value is from VASP's force constants in that method, our T-matrix for one defect, and phono3py's Boltzmann equation, with our own sum over the three lowest branches. HSE06 and PBEsol take part of their force constants from r²SCAN, so the three aren't independent. Scattering by free carriers is left out, and for dopants that give them the measured added resistivity is typically four times r²SCAN's. For other impurities r²SCAN's is typically off by a factor of 1.6, either way. Both missed our pass mark of 1.5. Defects nearly always lower the conductivity, so the tally of signs says little here."], "members": [{"member": "α-Ga2O3", "r²SCAN": 2.05, "HSE06": 2.15, "PBEsol": 2.31}, {"member": "β-Ga2O3", "note": "It's at 4i (0.3412, 0, 0.1853).", "r²SCAN": 2.31, "HSE06": 2.45, "PBEsol": 2.61}, {"member": "ordered InGaZnO4", "r²SCAN": 1.14, "HSE06": 1.13, "PBEsol": 1.28}, {"member": "GaAs", "r²SCAN": 11.8, "HSE06": 11.9, "PBEsol": 16.6}, {"member": "GaP", "r²SCAN": 10.4, "HSE06": 10.2, "PBEsol": 13.2}, {"member": "GaN", "r²SCAN": 1.46, "HSE06": 1.32, "PBEsol": 1.55}], "agreement": {"all methods": {"on_each_member's_sign": {"agree": 6, "disagree": 0}, "on_each_pair's_order": {"agree": 15, "disagree": 0}}, "HSE06 against r²SCAN": {"on_each_member's_sign": {"agree": 6, "disagree": 0}, "on_each_pair's_order": {"agree": 15, "disagree": 0}, "mean_difference": -0.00167, "mean_absolute_difference_as_percent_of_the_mean_size": 2.4, "mean_absolute_difference_in_changes_between_members_as_percent_of_their_mean_size": 3.1}, "PBEsol against r²SCAN": {"on_each_member's_sign": {"agree": 6, "disagree": 0}, "on_each_pair's_order": {"agree": 15, "disagree": 0}, "mean_difference": 1.4, "mean_absolute_difference_as_percent_of_the_mean_size": 28.8, "mean_absolute_difference_in_changes_between_members_as_percent_of_their_mean_size": 39.3}}}, {"quantity": "the fall in the conductivity, as a mean over directions, at 300 K with 1e20 defects per cm³, in per cent", "methods_and_checks": ["Each value is from VASP's force constants in that method, our T-matrix for one defect, and phono3py's Boltzmann equation, with our own sum over the three lowest branches. HSE06 and PBEsol take part of their force constants from r²SCAN, so the three aren't independent. Scattering by free carriers is left out, and for dopants that give them the measured added resistivity is typically four times r²SCAN's. For other impurities r²SCAN's is typically off by a factor of 1.6, either way. Both missed our pass mark of 1.5. Defects nearly always lower the conductivity, so the tally of signs says little here."], "members": [{"member": "α-Ga2O3", "r²SCAN": 3.2, "HSE06": 3.0, "PBEsol": 3.4}, {"member": "β-Ga2O3", "note": "It's at 4i (0.3412, 0, 0.1853).", "r²SCAN": 4.2, "HSE06": 3.9, "PBEsol": 4.3}, {"member": "ordered InGaZnO4", "r²SCAN": 2.7, "HSE06": 2.8, "PBEsol": 2.9}, {"member": "GaAs", "r²SCAN": 33.7, "HSE06": 35.8, "PBEsol": 37.9}, {"member": "GaP", "r²SCAN": 51.6, "HSE06": 53.6, "PBEsol": 56.4}, {"member": "GaN", "r²SCAN": 25.6, "HSE06": 23.6, "PBEsol": 25.5}], "agreement": {"margin": 1.0, "all methods": {"on_each_member's_sign": {"agree": 6, "disagree": 0}, "on_each_pair's_order": {"agree": 13, "disagree": 0, "too_close_to_tell": 2}}, "HSE06 against r²SCAN": {"on_each_member's_sign": {"agree": 6, "disagree": 0}, "on_each_pair's_order": {"agree": 13, "disagree": 0, "too_close_to_tell": 2}, "mean_difference": 0.283, "mean_absolute_difference_as_percent_of_the_mean_size": 5.5, "mean_absolute_difference_in_changes_between_members_as_percent_of_their_mean_size": 7.8}, "PBEsol against r²SCAN": {"on_each_member's_sign": {"agree": 6, "disagree": 0}, "on_each_pair's_order": {"agree": 13, "disagree": 0, "too_close_to_tell": 2}, "mean_difference": 1.57, "mean_absolute_difference_as_percent_of_the_mean_size": 7.9, "mean_absolute_difference_in_changes_between_members_as_percent_of_their_mean_size": 10.3}}}, {"quantity": "the guest's mean stiffness against being moved alone, as a change in per cent from that of the atom that it replaces", "methods_and_checks": ["Each value is from VASP's force constants in that method, our T-matrix for one defect, and phono3py's Boltzmann equation, with our own sum over the three lowest branches. HSE06 and PBEsol take part of their force constants from r²SCAN, so the three aren't independent. Scattering by free carriers is left out, and for dopants that give them the measured added resistivity is typically four times r²SCAN's. For other impurities r²SCAN's is typically off by a factor of 1.6, either way. Both missed our pass mark of 1.5."], "members": [{"member": "α-Ga2O3", "r²SCAN": 33.0, "HSE06": 38.0, "PBEsol": 36.0}, {"member": "β-Ga2O3", "note": "It's at 4i (0.3412, 0, 0.1853).", "r²SCAN": 30.0, "HSE06": 36.0, "PBEsol": 33.0}, {"member": "ordered InGaZnO4", "r²SCAN": 41.0, "HSE06": 46.0, "PBEsol": 45.0}, {"member": "GaAs", "r²SCAN": 28.0, "HSE06": 23.0, "PBEsol": 27.0}, {"member": "GaP", "r²SCAN": 25.0, "HSE06": 21.0, "PBEsol": 24.0}, {"member": "GaN", "r²SCAN": 42.0, "HSE06": 45.0, "PBEsol": 44.0}], "agreement": {"margin": 2.0, "all methods": {"on_each_member's_sign": {"agree": 6, "disagree": 0}, "on_each_pair's_order": {"agree": 11, "disagree": 0, "too_close_to_tell": 4}}, "HSE06 against r²SCAN": {"on_each_member's_sign": {"agree": 6, "disagree": 0}, "on_each_pair's_order": {"agree": 11, "disagree": 0, "too_close_to_tell": 4}, "mean_difference": 1.67, "mean_absolute_difference_as_percent_of_the_mean_size": 14.1, "mean_absolute_difference_in_changes_between_members_as_percent_of_their_mean_size": 66.1}, "PBEsol against r²SCAN": {"on_each_member's_sign": {"agree": 6, "disagree": 0}, "on_each_pair's_order": {"agree": 13, "disagree": 0, "too_close_to_tell": 2}, "mean_difference": 1.67, "mean_absolute_difference_as_percent_of_the_mean_size": 7.0, "mean_absolute_difference_in_changes_between_members_as_percent_of_their_mean_size": 29.9}}}]}